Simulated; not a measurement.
{"formula": "ThFe3", "space_group": "R-3m", "property": "orbital make-up of the electronic states", "method": {"name": "r²SCAN, with Löwdin's projections of the states", "program": "our DFT code", "known_error": "In our tests on 61 crystals, our DFT code and VASP agreed within 0.05 eV on a centre and 1 point on a share nine times in ten, but another choice of orbitals often changes a share by 10 to 60% of itself, and typically moves a centre by 0.1 eV, or by 0.3 for an early metal's d and 0.7 for a metal's p."}, "notes": ["Our DFT code projects the states on free atoms' orbitals, made orthogonal by Löwdin's method, and our own script averages over energy, so counts and shares are approximate.", "A shell's centre is the mean energy of the middle 80% of its filled states, over all its element's atoms, and its marks are the means around their 10% and 90% points. Its count includes its share of the bonds, so a formally empty shell has one too.", "Energies are from the Fermi level, and states are counted down to −12 eV, or −17 for Th 6d. A shell may have gaps between its marks, so its centre is a mean and needn't be a level. Weight in a distant band can pull a mark far out, and the centre too.", "Densities of states are of both spins, and are converged to about 5%, except beside narrow peaks and in dips. Those at the Fermi level are averaged over about 0.1 eV, so beside a steep edge they take in its tail.", "The rest of the states lies in shells that aren't named, such as most elements' outer s, or in no orbital, as between the atoms. Most metals' empty p shells aren't projected on, so their neighbours' counts and shares take in part of that weight.", "The d shell of Th is wide enough to take in part of the neighbours' states, so its weight in the filled states and at the Fermi level can be too high.", "The f shell of Th is empty in the free atom, so its count is mixed in from other states, and its weight in the filled states and at the Fermi level depends much on the projection.", "These states are calculated without spin–orbit coupling, which would split Th 5f and Th 6d.", "The remaining notes are on the crystal's structure and ground state.", "r²SCAN puts the magnetic metals Cr, Fe and Co too low in energy beside many of their compounds, so one that has been made can seem unstable, most of all where that element is among its competing phases.", "r²SCAN can give a metal moments that are too large, or that the real one lacks, and can choose the wrong order."], "structure": {"cell": {"a": 5.192, "c": 25.24}, "sites": [["Th", "3a", 0, 0, 0], ["Th", "6c", 0, 0, 0.1415], ["Fe", "3b", 0, 0, 0.5], ["Fe", "6c", 0, 0, 0.3323], ["Fe", "18h", 0.1644, 0.8356, 0.4141]], "relaxed_in": "r²SCAN", "starting_structure": "a calculated one from the Materials Project"}, "values": {"filled_shells": {"Th 6d": {"electrons_per_atom": 3.2, "centre_eV": -2.62, "lower_mark_eV": -4.8, "upper_mark_eV": -0.6}, "Th 5f": {"electrons_per_atom": 0.6, "centre_eV": -1.6, "lower_mark_eV": -3.6, "upper_mark_eV": -0.3}, "Fe 3d": {"electrons_per_atom": 6.7, "centre_eV": -2.57, "lower_mark_eV": -4.2, "upper_mark_eV": -0.9}}, "states_at_the_fermi_level_per_eV_per_atom": 0.91, "mean_states_per_eV_per_atom_in_ranges_from_the_fermi_level": {"−1.5 to 0 eV": 1.15, "−0.3 to 0 eV": 0.89, "0 to 0.3 eV": 0.87, "0 to 1.5 eV": 1.11}, "shares_at_the_fermi_level_percent": {"Fe 3d": 59, "Th 6d": 17, "Th 5f": 8, "the rest": 17}, "states_at_the_fermi_level_per_eV_per_atom_of_its_element": {"Th 6d": 0.6, "Th 5f": 0.28, "Fe 3d": 0.71}}, "ground_state": {"method": "r²SCAN", "program": "our DFT code", "energy_above_hull_meV_per_atom": 54, "magnetic_order": "ferromagnetic"}, "notes_on_the_results": {"notes": ["Within 1.5 eV of the Fermi level the density of states, per eV and atom and averaged over about 0.1 eV, is highest (2.01) at −1.35 eV. Within 1.5 eV of the Fermi level it is lowest (0.77) at −0.40 eV."]}, "run_times": {"this_property": ["Our DFT code, r²SCAN single point with density of states (12 atoms, 8×8×8 k-mesh, 15×15×15 k-mesh for the density of states, spin-polarised): 1.9 min on 16 vCPUs (AMD EPYC)."]}}